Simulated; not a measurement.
{"film": "amorphous In–Ga–Zn oxide (In:Ga:Zn = 4:1:1)", "defect": "one H in an oxygen vacancy", "method": "Plane-wave PAW DFT in VASP 6.6.1, with the potentials In_d, Ga_d_GW, Zn, O and H, at 450 eV, in a periodic amorphous cell of about 72 metal atoms, made self-consistent at the one k-point (¼, ¼, ¼). Each run begins with a rough one in PBEsol, which in a charged cell gives a BRMIX warning, as it starts from neutral atoms. Every run is a single point at a structure that r²SCAN relaxed in our DFT code, in a cell that a learned potential had quenched. A defect's structure is a minimum from a search about one site. It needn't be the lowest there, nor its charge the stable one. The cell has one defect for about 100 O, and a uniform background cancels any charge. Its O are matched to the perfect film's by the least movement, which also names any vacant site, and a distance from the defect is from the nearest of that site and its H. r²SCAN and LAK are meta-GGAs, and HSE06 is a screened hybrid. A quadrupole coupling, as NMR sees it, is C_Q = eQV_zz/h, where V_zz is the largest principal value in size of the electric field gradient at the nucleus, with the atoms at rest and no spin. η is that tensor's asymmetry, from 0 to 1, and near 1 the sign of C_Q means little. Q is 2.85783 for ²H, −25.58 for ¹⁷O, 772 for ¹¹⁵In, 107 for ⁷¹Ga and 122 for ⁶⁷Zn, in mb (Pyykkö, Mol. Phys. 116, 1328, 2018), the last good to 8%. The cores are frozen, so their polarisation is left out. The atoms described are any H, any hydroxyl's O, the nearest metal to any H on metal and, where electrons are trapped, the nearby metal or pair of metals whose spheres gain most s electrons in r²SCAN. Beside an H, those must also match the metals that hold the electrons in our DFT code. If that leaves no O or no metal, the most changed one is added, which is that within 4 Å whose 1s level the defect moves most, up or down. In, Ga and Zn count as bonded to O within 2.65, 2.35 and 2.5 Å, and to H within 2.45, 2.2 and 2.25, and H to O within 1.3.", "film's_making": "The film is modelled by 7 cubic, periodic and stoichiometric cells of 174 atoms, with no surface and no hydrogen of their own. A learned potential cooled each from a melt, at 10 K/ps from 1,900 to 700 K, at no pressure. 1 more of this film's cells was dropped for beginning to crystallise. r²SCAN relaxed the cells to zero pressure, though a cube keeps a shear stress of about 1 GPa, and aged them: it put a vacancy (neutral, and +2) or a proton at each O, or a hydride beside each metal atom, relaxed, undid that and relaxed again, and kept any form that was over 0.04 eV lower with no O–O or metal–metal bond. A wider search can still find lower ones. A sputtered or ALD film isn't made so, and its structure may differ.", "known_errors": "Against PySCF's r²SCAN with all electrons in 11 small molecules, the gradients at In, Ga and Zn were on average 10 to 12% too small with the usual potentials, and 2 to 4% with semicore ones, which free the next s and p shells. With either they were about 4% too small at O, and 3% too large at H. In four cells of amorphous InGaZnO₄, semicore potentials raised In's by 10%, Ga's by 9% and Zn's by 4%. No value here is corrected for that. In five defects' cells with the usual potentials, a cutoff of 600 eV or four k-points moved an element's in r²SCAN by under 1% on average. No larger cell was tried, and no second code has repeated a film.", "lab_check": "Against seven measured couplings of Zn, Ga and O in crystalline oxides and hydroxides, r²SCAN's median miss was 20%, which misses our bar of 15%, LAK's 20% and HSE06's 18%. r²SCAN's were 20 to 26% too small at three Ga, 43% at the one Zn, and up to 17% too large at three O. With semicore potentials, which we tried afterwards, its median miss was 18%. We found none at In or H, or in a film.", "series": "Quadrupole couplings: single H atoms in oxygen vacancies in amorphous In–Ga–Zn oxide (In:Ga:Zn = 4:1:1)", "cell": {"name": "cell 5, site 103", "atoms_with_no_defect": "In48 Ga12 Zn12 O102", "side_Å": 13.17, "film's_density_g/cm³": 6.37}, "charge": "+1", "hydrogen_is": "H on metal", "metals_about_the_vacant_site_in_the_perfect_film": "In3", "atoms_within_4_Å_of_the_defect_or_described_below,_by_their_numbers_in_this_cell,_xyz_in_Å": "the vacant site: 0.26 -0.07 0.08; H 173: 0.00 0.00 0.00; In 22: -1.28 -0.97 1.29; In 47: 0.70 1.95 -0.44; In 1: 0.38 -1.55 -1.50; O 92: 2.07 1.49 1.03; O 100: -0.49 -2.67 0.10; O 111: 2.47 -1.12 -1.19; O 158: -1.13 -0.70 -2.53; O 93: -0.86 1.95 -1.94; O 165: -2.89 0.03 0.20; In 29: 3.15 -0.27 0.64; O 102: -1.67 0.70 2.58; In 5: -2.56 0.70 -1.78; O 120: -0.69 3.17 0.53; O 140: -0.15 -1.85 2.89; O 160: 2.50 -2.03 1.62; O 87: 1.90 1.95 -2.16; In 45: -2.40 2.32 1.43; In 0: 0.84 -3.36 1.72; Zn 71: 2.89 0.18 -2.59; In 41: 0.19 1.43 -3.71", "nuclei": [{"nucleus": "²H of atom 173", "is": "an H on metal", "neighbours_(and_how_many_O_each_metal_has)": "In at 2.06 Å (5 O), In at 2.12 Å (4 O), In at 2.19 Å (4 O); nearest O at 2.71 and 2.75 Å", "C_Q_MHz": {"r²SCAN": -0.027, "LAK": -0.028, "HSE06": -0.028}, "η": {"r²SCAN": 0.96, "LAK": 0.96, "HSE06": 0.94}}, {"nucleus": "¹⁷O of atom 111", "is": "the most changed O within 4 Å", "neighbours_(and_how_many_O_each_metal_has)": "Zn at 1.96 Å (4 O), In at 2.13 Å (5 O), In at 2.16 Å (4 O), In at 2.24 Å (5 O)", "from_the_defect_Å": 2.76, "in_the_perfect_film": "Zn at 1.94 Å (4 O), In at 2.12 Å (5 O), In at 2.16 Å (5 O), In at 2.22 Å (5 O)", "moved_from_there_Å": 0.13, "in_the_perfect_film_in_r²SCAN": {"C_Q_MHz": 1.36, "η": 0.94}, "C_Q_MHz": {"r²SCAN": 0.75, "LAK": 0.72, "HSE06": 0.85}, "η": {"r²SCAN": 0.4, "LAK": 0.39, "HSE06": 0.44}}, {"nucleus": "¹¹⁵In of atom 22", "is": "the nearest metal to an H on metal", "neighbours": "O at 2.14, 2.14, 2.15, 2.19 and 2.22 Å; H at 2.06 Å; nearest metal In at 3.19 Å", "from_the_defect_Å": 2.06, "in_the_perfect_film": "O at 2.11, 2.16, 2.17, 2.17, 2.23 and 2.27 Å; nearest metal In at 3.19 Å", "moved_from_there_Å": 0.06, "in_the_perfect_film_in_r²SCAN": {"C_Q_MHz": 131, "η": 0.94}, "C_Q_MHz": {"r²SCAN": 101, "LAK": 99, "HSE06": 109}, "η": {"r²SCAN": 0.66, "LAK": 0.67, "HSE06": 0.66}}], "other_atoms_within_4_Å": {"columns": "the atom (and its neighbours), its distance from the defect in Å, C_Q in MHz in the perfect film in r²SCAN, the same here in r²SCAN, LAK and HSE06, and η here in r²SCAN", "rows": ["In 47 (4 O and 1 H, was 5 O) 2.12 166 395 390 418 0.16", "In 1 (4 O and 1 H, was 5 O) 2.17 245 -233 -231 -248 0.60", "O 92 (In2Zn) 2.57 6.16 6.42 5.89 6.69 0.34", "O 100 (In3Zn) 2.70 -2.19 -1.17 -1.17 -1.22 0.59", "O 158 (In3) 2.86 2.98 3.67 3.37 3.91 0.94", "O 93 (In4) 2.88 2.22 2.01 1.86 2.12 0.76", "O 165 (In2Ga, was In3Ga) 2.90 -3.15 3.26 -3.14 3.47 0.98", "In 29 (5 O) 2.96 -216 -165 -162 -175 0.30", "O 102 (In4) 3.16 -1.33 1.45 1.30 1.56 0.66", "In 5 (5 O) 3.20 256 240 235 254 0.56", "O 120 (In3Zn) 3.29 -2.72 -2.86 -2.78 -3.00 0.32", "O 140 (In4) 3.35 -3.11 -3.25 -3.02 -3.42 0.66", "O 160 (In2Ga) 3.35 5.85 5.83 5.43 6.08 0.43", "O 87 (In3Zn) 3.43 -2.79 -3.03 -2.79 -3.24 0.81", "In 45 (5 O, was 6 O) 3.63 -220 -222 -222 -234 0.90", "In 0 (5 O) 3.72 258 290 286 305 0.36", "Zn 71 (4 O) 3.76 23.2 22.5 23.0 22.8 0.79", "In 41 (5 O) 3.98 192 175 174 185 0.98"]}, "run_times": ["r²SCAN ground state, with core levels and field gradients, in VASP, 2 runs (174 atoms): 477 to 583 s each on 16 vCPUs (AMD EPYC).", "LAK ground state, with core levels and field gradients, in VASP (174 atoms): 1,064 s on 16 vCPUs (AMD EPYC).", "HSE06 ground state, with core levels and field gradients, in VASP (174 atoms): 3,692 s on 16 vCPUs (Intel Xeon)."]}